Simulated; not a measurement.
{"formula": "CoIr3", "space_group": "Imm2", "property": "plasma frequency and Fermi velocity", "method": {"name": "r²SCAN", "program": "The DFT code and BoltzTraP2 26.3.1", "known_error": "In our tests on 28 metals, its plasma frequencies missed the measured ones by 13% in the median and were mostly too high, most of all in the magnets Fe and FeSn, at 1.7 and 2.6 times the measured."}, "notes": ["BoltzTraP2 interpolated the bands from 578 irreducible k-points. The sums over the Fermi surface are at 300 K, without spin–orbit coupling. The plasma frequency is Drude's, unscreened. All electrons are taken to have one mean free path λ, which isn't calculated. Correlations that make electrons heavier are left out.", "These are the figures of the magnetic order that is given, and can change much with that order.", "The remaining notes are on the crystal's structure and ground state.", "r²SCAN puts the magnetic metals Cr, Fe and Co too low in energy beside many of their compounds, so one that has been made can seem unstable, most of all where that element is among its competing phases.", "r²SCAN can give a metal moments that are too large, or that the real one lacks, and can choose the wrong order."], "values": {"plasma_frequency_eV": 6.06, "rms_fermi_velocity_1e5_m_per_s": 5.2, "resistivity_times_mean_free_path_1e-16_ohm_m2": 7.47, "lowest_plasma_frequency_eV": 5.42, "highest_plasma_frequency_eV": 7.12, "resistivity_times_mean_free_path_along_best_axis_1e-16_ohm_m2": 5.97, "resistivity_times_mean_free_path_along_worst_axis_1e-16_ohm_m2": 9.13, "spin_polarisation_of_current_percent": -1}, "structure": {"cell": {"a": 2.702, "b": 8.599, "c": 4.685}, "sites": [["Co", "2a", 0, 0, 0], ["Ir", "2b", 0, 0.5, -0.0012], ["Ir", "4d", 0, 0.25, 0.6723]], "relaxed_in": "r²SCAN", "starting_structure": "a calculated one from the Alexandria database"}, "ground_state": {"method": "r²SCAN", "program": "dft", "energy_above_hull_meV_per_atom": 2, "magnetic_order": "ferromagnetic"}, "notes_on_the_results": {"notes": ["The plasma frequency is 7.12 eV along a, 5.49 along c and 5.42 along b, with a root mean square of 6.06.", "The resistivity times λ is 5.97 × 10⁻¹⁶ Ω m² along a, 8.03 along b and 9.13 along c, with a harmonic mean of 7.47.", "The mean plasma frequency is 4.26 eV for the majority spin and 4.31 eV for the minority spin, which add in squares. In these sums the two spins have 0.24 and 0.47 states per eV and atom, with root-mean-square velocities of 6.24 and 4.56 × 10⁵ m/s. With one relaxation time, the current's spin polarisation is 1%, in favour of the minority spin."]}, "run_times": {"this_property": ["r²SCAN single point with band energies, 3 runs (4 atoms, 3,840 k-points, spin-polarised): from 28 s (bands at 221 k-points) to 45 s (bands at 578 k-points) on 16 vCPUs (AMD EPYC), summing to 1.7 min.", "BoltzTraP2, band interpolation and Boltzmann transport, 2 runs (4 atoms): 14 s (13 bands, 221 irreducible k-points) and 18 s (14 bands, 578 irreducible k-points) on 4 vCPUs (AMD EPYC).", "Together these used 29 vCPU-minutes."]}}